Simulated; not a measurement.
{"formula": "K4W2OCl10", "space_group": "I4/mmm", "property": "surface energy and band edges", "of": {"face": "(0 0 1)", "termination": "half a plane of K2O, with W at 1.87 Å beneath it as cut"}, "method": {"name": "r²SCAN+U+rVV10 (U = 3 eV on W) on a slab", "program": "dft"}, "notes": ["The cut leaves half of one plane on each side, and a face that ends in a whole plane can have very different values.", "The cut breaks 16.0 K–Cl (3.18 Å), 4.0 K–O (3.54 Å) and 2.0 W–O (1.87 Å) bonds per nm², for the two new faces together.", "The values leave out spin–orbit coupling.", "The remaining notes are on the crystal's structure and ground state.", "The magnetic orders were compared without spin–orbit coupling, which is strong on W, and can change which is lowest.", "r²SCAN+U+rVV10 can choose the wrong magnetic order, or give one to a crystal that really has none."], "caution": "Some of these results are doubtful; see the notes after them.", "values": {"surface_energy_J_per_m2": null, "ionisation_energy_eV": null, "electron_affinity_eV": null}, "structure": {"cell": {"a": 7.071, "c": 17.477}, "sites": [["K", "4c", 0, 0.5, 0], ["K", "4d", 0, 0.5, 0.25], ["W", "4e", 0, 0, 0.1072], ["O", "2a", 0, 0, 0], ["Cl", "4e", 0, 0, 0.2453], ["Cl", "16m", 0.2429, 0.2429, 0.1127]], "relaxed_in": "r²SCAN+U+rVV10 (U = 3 eV on W)", "starting_structure": "a measured one from the Crystallography Open Database", "slab": {"atoms": 68, "thickness_A": 17.5, "surface_cell": {"a": 10.0, "b": 10.0, "gamma": 90.0}}}, "ground_state": {"method": "r²SCAN+U+rVV10", "program": "dft", "energy_above_hull_meV_per_atom": 0, "magnetic_order": "antiferromagnetic"}, "notes_on_the_results": {"notes": ["More than 3.5 Å below the face, neighbouring atoms move 0.5 Å against each other as the slab relaxes, so it may no longer be a piece of this crystal. So its figures are unreliable, and none is given as a value.", "In the slab, the orbitals that have a U started from the crystal's own filling. The free atoms were slightly shaken. Some or all of the outer W ions ended in another filling than the crystal's. The outer ions' other fillings weren't searched, and one may lie lower.", "The slab is bare and stoichiometric. A learned potential (PET-OMat) chose its cut, and r²SCAN+U+rVV10 relaxed it from the crystal's own positions, with its middle held.", "The remaining notes are on the crystal's structure and ground state.", "The ground state's band edges weren't searched for again with spin–orbit coupling, so its gap with that may be too wide.", "The gap in r²SCAN+U+rVV10 may be too narrow, but a U on Mo or W can also open a gap in a crystal that is really a metal."], "on_the_method": {"known_error": "None applies, since it gives no value."}}, "run_times": {"this_property": ["The learned potential PET-OMat, first guess at the structure, which DFT may not use (34 atoms): 11 s on 4 vCPUs (AMD EPYC).", "The learned potential PET-OMat, screening and relaxations of candidate slabs, 7 runs: from 9 s (at most 96 atoms) to 8.2 min (at most 200 atoms, 8 faces) on 16 vCPUs, summing to 22 min.", "r²SCAN+U+rVV10 relaxation in a fixed cell, 5 runs (spin-polarised): from 69 s (34 atoms, 16 k-points, 6 steps) to 11 min (68 atoms, 4 k-points, cell with vacuum, 22 steps) on 16 vCPUs (AMD EPYC), summing to 26 min.", "r²SCAN+U+rVV10 single point, 13 runs (spin-polarised): from 12 s (34 atoms, 16 k-points) to 13 min (136 atoms, 4 k-points, cell with vacuum) on 16 vCPUs, summing to 45 min.", "r²SCAN+U+rVV10 single point, 2 runs (spin-polarised, cell with vacuum): 22 min (136 atoms, 24 k-points) and 29 min (170 atoms, 16 k-points) on 32 vCPUs (AMD EPYC).", "r²SCAN+U+rVV10 single point, with its SCF unconverged, 2 runs (170 atoms, 4 k-points, spin-polarised, cell with vacuum): 31 min to 3.5 h each on 32 vCPUs.", "r²SCAN+U+rVV10 single point, out of memory (170 atoms, 4 k-points, spin-polarised, cell with vacuum): 30 s on 32 vCPUs (Intel Xeon).", "r²SCAN+U+rVV10 single point with band energies, 2 runs (spin-polarised): 11 s (34 atoms, 8 k-points, bands at 1 k-point) and 6.0 min (102 atoms, 4 k-points, bands at 14 k-points, cell with vacuum) on 16 vCPUs (AMD EPYC).", "HSE06 single point with band energies (34 atoms, 8 k-points, bands at 1 k-point, spin-polarised): 34 s on 32 vCPUs (AMD EPYC).", "PBEsol+U single point, 2 runs (34 atoms, 4 k-points, spin-polarised): 10 to 13 s each on 4 vCPUs (AMD EPYC).", "PBEsol+U search for the lowest filling of the orbitals (34 atoms, 4 k-points, spin-polarised, light settings): 5.6 min on 4 vCPUs (AMD EPYC).", "HSE06 single point, 2 runs (spin-polarised): 3.4 min (34 atoms, 8 k-points) and 32 min (68 atoms, 2 k-points, cell with vacuum) on 32 vCPUs (AMD EPYC).", "Together these used 203 vCPU-hours.", "These runs were for 5 cuts of its faces together."]}}